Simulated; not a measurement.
{"formula": "LiBaMg2AlSi3O10F2", "space_group": "P1", "property": "spin–orbit splittings at the band edges", "method": {"name": "r²SCAN with spin–orbit coupling", "program": "dft", "known_error": "In our tests on 11 semiconductors with no atom heavier than tellurium, r²SCAN's split-off energies were typically 5% under the measured ones (in Carrier and Wei, arXiv:cond-mat/0403409), while its gaps are usually too narrow, and its spin splittings have had only one test against measurement (Sakano et al., arXiv:1205.3005)."}, "notes": ["The bands, and so the gap, were made self-consistent with spin–orbit coupling, with no atom moved.", "Coordinates of k are in the reciprocal axes of the conventional cell.", "The remaining notes are on the crystal's structure and ground state.", "The gap in r²SCAN is typically 20 to 30% too narrow, by our tests."], "values": {"r²SCAN_gap_without_the_coupling_eV": 5.25, "r²SCAN_gap_with_the_coupling_eV": 5.24, "valence_top_at": "near k = (−0.29, 0.54, 0.15)", "conduction_bottom_at": "Γ", "valence_spin_splitting_meV": 4, "conduction_spin_splitting_meV": 0, "conduction_spin_splitting_coefficient_α_eV_Å": "under 0.05"}, "structure": {"cell": {"a": 5.245, "b": 5.255, "c": 10.095, "alpha": 95.49, "beta": 94.71, "gamma": 119.79}, "sites": [["Li", "1a", 0.0058, 0.0049, 0.0035], ["Ba", "1a", 0.5022, 0.496, 0.4747], ["Mg", "1a", 0.3467, 0.671, 0.9971], ["Mg", "1a", 0.6745, 0.3353, 0.9986], ["Al", "1a", 0.7678, 0.0913, 0.2641], ["Si", "1a", 0.104, 0.7593, 0.2734], ["Si", "1a", 0.2501, 0.9139, 0.7234], ["Si", "1a", 0.9179, 0.2508, 0.7232], ["O", "1a", 0.0599, 0.057, 0.6569], ["O", "1a", 0.0479, 0.6983, 0.1127], ["O", "1a", 0.0627, 0.5582, 0.6539], ["O", "1a", 0.3036, 0.9615, 0.8812], ["O", "1a", 0.4496, 0.8979, 0.3409], ["O", "1a", 0.5619, 0.06, 0.6561], ["O", "1a", 0.7038, 0.0351, 0.0947], ["O", "1a", 0.9185, 0.4613, 0.3417], ["O", "1a", 0.9723, 0.313, 0.881], ["O", "1a", 1.0126, 0.9928, 0.34], ["F", "1a", 0.3879, 0.3836, 0.1025], ["F", "1a", 0.6143, 0.6003, 0.882]], "relaxed_in": "r²SCAN", "starting_structure": "a calculated one from the Materials Project"}, "ground_state": {"method": "r²SCAN", "program": "dft", "energy_above_hull_meV_per_atom": 7, "magnetic_order": "none"}, "notes_on_the_results": {"notes": ["Without the coupling, neither edge is a threefold level that lies clear of the other bands, so no split-off energy is given.", "Spins at the valence edge: the band's two branches lie 3.6 meV apart. The edge is a valley away from the k-points at which time reversal makes them meet, so it has no linear coefficient.", "Spins at the conduction edge: the band's two branches lie within 1 meV of each other. Near Γ they have no splitting that is linear in k, or one with a coefficient under 0.05 eV Å. The fit gives about 0.033, which is too small to be resolved here."]}, "run_times": {"this_property": ["r²SCAN+SOC single point with band energies (20 atoms, 60 k-points, with a search for the band edges over many further k-points): 2.1 min on 16 vCPUs (Intel Xeon)."]}}